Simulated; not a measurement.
{"formula": "CuIrTe4", "space_group": "C2/m", "property": "electric field gradients and quadrupole couplings", "method": {"name": "r²SCAN+rVV10", "program": "dft", "known_error": "These runs use's own PAW data, which differ from the ground state's."}, "notes": ["The gradients are for atoms at rest. Vzz is the tensor's principal value of largest size. A coupling is the size of eQVzz/h, for the isotope's tabulated quadrupole moment Q (Stone, IAEA, INDC(NDS)-0833, 2021). A site's number counts its element's sites in the structure's order.", "Spin–orbit coupling is left out, which can move the gradients at and beside Ir and Te. In our tests it moved some heavy elements' by next to nothing, and Bi's in Bi₂Se₃ by over half."], "caution": "Some of these results are doubtful; see the notes after them.", "structure": {"cell": {"a": 12.417, "b": 3.988, "c": 6.997, "beta": 122.8}, "sites": [["Cu", "2a", 0, 0, 0], ["Ir", "2d", 0, 0.5, 0.5], ["Te", "4i", 0.1192, 0, 0.4343], ["Te", "4i", 0.3576, 0, 0.055]], "relaxed_in": "r²SCAN+rVV10", "starting_structure": "a calculated one from the Alexandria database"}, "values": {"sites": {"Cu": {"Vzz_1e21_V_per_m2": -3.7, "asymmetry": 0.07, "isotope": "63Cu", "quadrupole_coupling_size_MHz": 19.7, "highest_NQR_line_MHz": 9.84}, "Ir": {"Vzz_1e21_V_per_m2": 6.93, "asymmetry": 0.1, "Vzz_axis": "at 68° to its shortest bond (to Te)", "isotope": "191Ir", "quadrupole_coupling_size_MHz": 137, "highest_NQR_line_MHz": 68.5}, "Te1": {"Vzz_1e21_V_per_m2": -9.62, "asymmetry": 0.11}, "Te2": {"Vzz_1e21_V_per_m2": -30.6, "asymmetry": 0.45}}}, "ground_state": {"method": "r²SCAN+rVV10", "program": "dft", "energy_above_hull_meV_per_atom": 42, "magnetic_order": "none"}, "notes_on_the_results": {"notes": ["By Löwdin's projections in the DFT code, Ir's d orbitals hold 8.14 electrons, and dxy + dx²−y² − (dxz + dyz)/2 − dz² is −0.05, with z along the axis of Vzz. These counts move charge from anions to cations, so they compare only between sites with like neighbours, and to about 0.03 electron. A positive imbalance makes Vzz more positive, but uneven p orbitals, which aren't counted, often outweigh it.", "The gradient at Ir is less sure than the known error says.", "At Cu, Te1 and Te2, a coarser mesh of k-points may change the gradient by up to a quarter, or by 0.04 × 10²¹ V/m² where it is small."]}, "run_times": {"this_property": ["r²SCAN+rVV10 single point with electric field gradients (6 atoms, 2,904 k-points): 32 s on 16 vCPUs (Intel Xeon).", "r²SCAN+rVV10 single point with electric field gradients on a coarser k-mesh as a check (6 atoms, 1,296 k-points): 53 s on 4 vCPUs (Intel Xeon).", "r²SCAN+rVV10 single point (6 atoms, 640 k-points): 16 s on 16 vCPUs (AMD EPYC).", "Together these used 16 vCPU-minutes."]}}